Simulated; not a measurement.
{"formula": "CsMoF7", "space_group": "Pa-3", "property": "elastic stiffness", "method": {"name": "r²SCAN, from the stresses under strains of about 1% with the atoms relaxed, at 0 K", "program": "dft", "known_error": "In our tests of r²SCAN on semiconductors and insulators without moments, the bulk modulus was typically 6% from the measured one (167 crystals), and the shear modulus 4%, mostly too high (57)."}, "notes": ["The constants are the independent ones, in Voigt's notation.", "The first three moduli are a polycrystal's, as Hill's means of Reuss's and Voigt's bounds, and they give the sound speeds and the Debye temperature. The hydrostatic bulk modulus is a single crystal's, in the limit of zero pressure. The minimum conductivity is Cahill's estimate of what vibrations alone would carry in the same solid fully disordered, at high temperature, and isn't the crystal's.", "An elastically stable crystal can still have unstable vibrations.", "The remaining notes are on the crystal's structure and ground state.", "The gap of a halide in r²SCAN is typically 25 to 35% too narrow, by our tests."], "structure": {"cell": {"a": 10.608}, "sites": [["Cs", "4a", 0, 0, 0], ["Cs", "4b", 0.5, 0.5, 0.5], ["Mo", "8c", 0.2227, 0.2227, 0.2227], ["F", "8c", 0.3246, 0.3246, 0.3246], ["F", "24d", 0.068, 0.1363, 0.2544], ["F", "24d", 0.1157, 0.1445, 0.7672]], "relaxed_in": "r²SCAN", "starting_structure": "a calculated one from the Materials Project"}, "values": {"bulk_modulus_GPa": 15.9, "shear_modulus_GPa": 6.8, "young_modulus_GPa": 17.8, "poisson_ratio": 0.31, "elastically_stable": true, "elastic_constants_GPa": {"C11": 21.3, "C12": 13.3, "C44": 9.6}, "density_g_per_cm3": 4.03, "hydrostatic_bulk_modulus_GPa": 15.9, "bulk_modulus_bounds_GPa": [15.9, 15.9], "shear_modulus_bounds_GPa": [6.2, 7.4], "universal_anisotropy_index": 0.96, "bulk_over_shear_modulus": 2.36, "young_moduli_along_x_y_z_GPa": [11.1, 11.1, 11.1], "linear_compressibilities_along_x_y_z_per_TPa": [20.9, 20.9, 20.9], "longitudinal_sound_speed_km_per_s": 2.49, "transverse_sound_speed_km_per_s": 1.3, "mean_sound_speed_km_per_s": 1.45, "debye_temperature_K": 169, "minimum_lattice_thermal_conductivity_W_per_m_K": 0.43}, "ground_state": {"method": "r²SCAN", "program": "dft", "energy_above_hull_meV_per_atom": 0, "magnetic_order": "none"}, "run_times": {"this_property": ["r²SCAN relaxation in a fixed cell for the elastic constants, 3 runs (72 atoms, 3×3×3 k-mesh): from 21 s (2 steps) to 87 s (5 steps) on 16 vCPUs (Intel Xeon), summing to 3.2 min."]}}